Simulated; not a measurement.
{"formula": "Mg2Al", "space_group": "P-62m", "property": "relaxed structure and formation energy", "method": {"name": "r²SCAN", "program": "dft", "known_error": "On alloys and other crystals with few anions or none in our tests, it missed measured formation enthalpies by 0.05 eV per atom and volumes by 1.5% on average. Its competing phases and elements may have used any of our builds. Put on one zero, their energies agreed within 0.13 meV per atom in nine of ten, but about one magnetic run in fifty ended in another state."}, "notes": ["A learned potential took the relaxation's first steps, and DFT finished it. No distortion of lower symmetry was looked for, except any that an order of spins or orbitals brings, so the crystal may be unstable against one.", "The hull is built from a list of measured and predicted phases of these elements, in the same method. Most of those were relaxed by a learned potential and then loosely by DFT, which in a few left the potential's cell as it was.", "The states at the Fermi level are averaged over about 0.1 eV.", "A label such as Mg1 counts that element's sites, in the structure's order.", "The formation energy is relative to hcp Mg and fcc Al.", "Our list of phases has no other structure of this formula, so none was compared."], "structure": {"cell": {"a": 8.161, "c": 3.168}, "sites": [["Mg", "3f", 0.37, 0, 0], ["Mg", "3g", 0.707, 0, 0.5], ["Al", "1a", 0, 0, 0], ["Al", "2d", "1/3", "2/3", 0.5]], "relaxed_in": "r²SCAN", "before_relaxation": {"source": "a calculated one from the Alexandria database", "space_group": "P-62m", "cell": {"a": 8.331, "c": 3.09}, "sites": [["Mg", "3f", 0.3679, 0, 0], ["Mg", "3g", 0.7031, 0, 0.5], ["Al", "1a", 0, 0, 0], ["Al", "2d", "1/3", "2/3", 0.5]]}}, "values": {"formation_energy_eV_per_atom": 0.012, "energy_above_hull_meV_per_atom": 27, "cohesive_energy_eV_per_atom": 2.33, "band_gap_eV": 0.0, "states_at_fermi_level_per_eV_per_atom": 0.37, "unenhanced_sommerfeld_coefficient_mJ_per_K2_per_mol_of_atoms": 0.87, "density_g_per_cm3": 2.06, "volume_Å3_per_atom": 20.3, "magnetic_order": "none", "dimensions_of_bonding": 3, "is_polar": false, "nearest_neighbours_Å": {"Mg–Al": 2.87}, "neighbours": {"Mg1": "5 Al (1 at 3.02 and 4 at 3.03 Å) and 8 Mg (4 at 3.17 and 4 at 3.18 Å)", "Mg2": "4 Al (2 at 2.87 and 2 at 2.90 Å) and 8 Mg (4 at 3.17 and 4 at 3.18 Å) [anticuboctahedron]", "Al1": "9 Mg (6 at 2.87 and 3 at 3.02 Å) and 2 Al at 3.17 Å", "Al2": "9 Mg (3 at 2.90 and 6 at 3.03 Å) and 2 Al at 3.17 Å"}, "lowest_mixture_of_other_formulas": [{"formula": "Mg3Al2", "space_group": "P4_132", "share_of_atoms": 0.833, "formation_energy_eV_per_atom": -0.018, "structure_is_from": "OQMD"}, {"formula": "Mg", "share_of_atoms": 0.167}], "energy_above_that_mixture_meV_per_atom": 27}, "notes_on_the_results": {"notes": ["The relaxed crystal is itself among the listed phases, one built by analogy with a form of Mg₂In.", "No moments survive from a start with parallel spins."]}, "run_times": {"relaxation_and_ground_state": ["The learned potential PET-MAD, first guess at the structure, which DFT may not use (9 atoms): 14 s on 4 vCPUs (Intel Xeon).", "r²SCAN single point, 4 runs (9 atoms): from 8 s (275 k-points, light settings) to 16 s (576 k-points) on 4 vCPUs (AMD EPYC), summing to 50 s.", "r²SCAN relaxation (9 atoms, 300 k-points, 6 steps): 13 s on 4 vCPUs (AMD EPYC).", "r²SCAN single point with band energies (9 atoms, 300 k-points, bands at 128 k-points): 8 s on 16 vCPUs (AMD EPYC).", "Together these used 7.3 vCPU-minutes."]}}